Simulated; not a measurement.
{"formula": "RbBF4", "space_group": "Pnma", "property": "lattice thermal conductivity", "of": {"temperature_K": 600}, "method": {"name": "the phonons' Boltzmann equation with three-phonon, four-phonon and isotope scattering, and wave-like tunnelling between branches, on forces from r²SCAN", "program": "Our DFT code, phono3py 4.13 and FourPhonon 1.3, with our own scripts for the force constants", "known_error": "In our tests near 300 K, some in PBEsol, crystals that were too anharmonic for this method or had imaginary modes came out at 0.3 to 4 times the measured value."}, "notes": ["An element's sites are numbered in the order in which the structure lists them.", "Wavevectors q are in the reciprocal axes of the conventional cell.", "The remaining notes are on the crystal's structure and ground state.", "The gap of a halide in r²SCAN is typically 25 to 35% too narrow, by our tests."], "caution": "Some of these results are doubtful; see the notes after them.", "values": {"conductivity_W_per_m_K": null}, "structure": {"cell": {"a": 9.089, "b": 5.514, "c": 7.246}, "sites": [["Rb", "4c", 0.1858, 0.25, 0.1601], ["B", "4c", 0.0617, 0.25, 0.6934], ["F", "4c", 0.173, 0.25, 0.5599], ["F", "4c", 0.4228, 0.25, 0.8882], ["F", "8d", 0.0772, 0.0428, 0.8057]], "relaxed_in": "r²SCAN", "starting_structure": "a calculated one from the Materials Project"}, "ground_state": {"method": "r²SCAN", "program": "our DFT code", "energy_above_hull_meV_per_atom": 0, "magnetic_order": "none"}, "notes_on_the_results": {"notes": ["The conductivity isn't settled, since at 600 K the calculated widths of its phonons are on average 64.2% of their frequencies, counting none as over 100%, and we trust this perturbation theory only up to 8%. Without four-phonon scattering, whose calculated rates are unsure once they are so high, the mean width would be 11.4%. The fitted force constants give no imaginary phonon.", "The solution itself came to 1.37 W/(m K), as a mean over directions. That and the figures below may be far off, and count as no values. In our tests, crystals that were too anharmonic mostly came out at 0.4 to 0.9 times their measured conductivities, but CuI at 4 times. The force constants were fitted to the forces in 58 randomly displaced supercells, with Born charges found by perturbation theory in our DFT code with r²SCAN.", "By direction, the solution came to 1.60 W/(m K) along a, 1.20 along b and 1.31 along c.", "The heat capacity is 2.44 MJ/(m³ K). In displacements as large as classical thermal motion's, the cubic forces are 22% of the harmonic ones. The strongest bonds set that figure, which says little of a loosely held atom. Over all the modes, most of which carry little heat, the phonons' widths are on average 64.2% of their frequencies, and would be 11.4% without four-phonon scattering. Four-phonon collisions make 89% of the scattering of those that carry the heat.", "Half of the heat is carried by phonons below 75 cm⁻¹, and nine tenths below 1070, in a spectrum that reaches 1169 and whose widest gap runs from 769 to 1016. Half is carried by free paths of over 0.06 nm, in modes that hold 4.8% of the heat capacity. Half is carried by phonons that are faster than 1.3 km/s, and half by those that live longer than 0.05 ps. These medians follow whichever modes still carry the heat, so more scattering can raise them.", "By frequency, in steps of 200 cm⁻¹ from zero, the shares of the heat are 74, 7, 2, 0, 0 and 17%. By branch, counted from the lowest at each wavevector, the first 6 carry 15, 14, 9, 1, 1 and 1%, and the other 66 together 59%.", "These are the 8 modes with the largest shares of the heat on this mesh of 245 wavevectors, each with its number of equivalent wavevectors, its frequency, speed and lifetime, and their joint share: branch 3 at q = (1/5, 1/7, 0), ×4, 36 cm⁻¹, 2.8 km/s, 0.12 ps, 2.7%; branch 2 at q = (1/5, 1/7, 0), ×4, 15 cm⁻¹, 1.4 km/s, 0.38 ps, 2.2%; branch 1 at q = (1/5, 0, 1/7), ×4, 15 cm⁻¹, 1.6 km/s, 0.35 ps, 2.2%; branch 2 at q = (1/5, 0, 0), ×2, 13 cm⁻¹, 1.7 km/s, 0.46 ps, 2.2%; branch 2 at q = (0, 0, 1/7), ×2, 12 cm⁻¹, 1.7 km/s, 0.55 ps, 2.1%; branch 1 at q = (1/5, 0, 0), ×2, 12 cm⁻¹, 1.7 km/s, 0.35 ps, 1.6%; branch 3 at q = (1/5, 0, 0), ×2, 24 cm⁻¹, 3.1 km/s, 0.10 ps, 1.5%; branch 1 at q = (0, 1/7, 0), ×2, 9 cm⁻¹, 1.0 km/s, 0.59 ps, 1.2%. The modes nearest Γ also stand for the longer waves that the mesh misses, so their shares, and those of the lowest frequencies, depend on the mesh. The four-phonon rates are sampled at random, so the lifetime and share of a mode that is scattered mostly that way can be far off.", "It would be 86% higher without four-phonon scattering, the same with one isotope of each element, and the same by relaxation times, which treat every collision as resisting the flow. Tunnelling between modes gives 99% of it, or 1.4 W/(m K), which is left out of the shares of the heat above. In grains of 100 nm, whose walls scatter every phonon, it is 1.37 W/(m K), or 100% as much. That includes 1.4 W/(m K) of tunnelling, which was calculated again with the walls' scattering added to the modes' widths. Of the heat in those grains, tunnelling aside, half is carried below 75 cm⁻¹ and nine tenths below 1070, and the lowest three branches carry 38%. With tunnelling, the conductivity within such a grain is 1.60 W/(m K) along a, 1.20 along b and 1.31 along c. Tunnelling isn't calculated again for the mean values without four-phonon scattering and with one isotope of each element, but is held at 1.4 W/(m K).", "By the fitted force constants, the lowest optical mode at Γ is 33 cm⁻¹, with 82% of its kinetic energy on F (46% on F2 and 31% on F1) and 12% on Rb; and the lowest mode of the waves that double the cell, at q = (0, 0, 1/2), is 22 cm⁻¹, moving the atoms mostly along b, with 49% of its kinetic energy on F (21% on F3 and 20% on F2) and 46% on Rb. Under 40 cm⁻¹ the fit can be off by tens of cm⁻¹, and can hide a weak instability. A mode can be low because its atoms are heavy, so these shares needn't show which atom is held most loosely.", "At 600 K its phonons are strongly damped. Heat then also shifts their frequencies, which is left out, and can change the value by a third or more. The widths and the four-phonon share may be too high, and the conductivity too low, since the crystal has stiff bonds, with phonons up to 1169 cm⁻¹, and where such bonds swing, as in a molecular ion, this method can overstate four-phonon scattering.", "A separate calculation of its harmonic spectrum, by frozen waves, found no imaginary mode at its own wavevectors.", "The remaining notes are on the crystal's structure and ground state.", "Only estimates put some other structures of this formula higher, so one may still be lower. They rest partly on a stored DFT result in ABINIT's r²SCAN, shifted by a fit to the scale of our DFT code's r²SCAN, and partly on a structure that a learned potential relaxed, and DFT didn't."]}, "run_times": {"this_property": ["Drawing of randomly displaced supercells: 2 s on 4 vCPUs (AMD EPYC).", "Our DFT code, r²SCAN single point, 62 runs: from 7 s (120 atoms, 2 k-points) to 30 s (120 atoms, 6 k-points) on 16 vCPUs (AMD EPYC), summing to 14 min.", "Our DFT code, r²SCAN DFPT permittivity and Born charges with their ground state (24 atoms, 36 k-points, further k-points of its own for the field's response): 15 s on 16 vCPUs (AMD EPYC).", "phono3py and FourPhonon, phonon Boltzmann transport with three-phonon scattering and randomly sampled four-phonon processes, after a fit of force constants to given forces (24 atoms, 245 three-phonon q-points): 6.8 min on 16 vCPUs (Intel Xeon).", "Together these used 5.6 vCPU-hours."]}}